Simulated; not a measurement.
{"formula": "Rh3PdPt4", "space_group": "I4/mmm", "property": "optical response and colour of a metal", "method": {"name": "r²SCAN", "program": "dft", "known_error": "In our tests on 21 metals, its reflectance near 633 nm missed the measured one by 4 percentage points in the median, but by 19 to 28 in copper, TiN and AuAl₂, and in an earlier test by 38 in VN."}, "notes": ["The spectrum is that of independent particles, without local fields or spin–orbit coupling. The free electrons' damping isn't calculated, but taken as 0.1 eV. The transitions between bands are smeared by 0.1 eV, and their lifetimes, which would smooth peaks and dips, are left out.", "A reflectance is a flat surface's at normal incidence, and the colour is that of its mirror reflection in daylight. They and ε are means over polarisations. The film is free-standing and has that mean ε, and the sunlight is AM1.5G. The sphere is far smaller than the wavelength, and a value for a range is a mean over photon energy.", "These are the figures of the magnetic order that is given, and can change much with that order. The plasma energy and colour can be far off if the moments are false.", "The lowest plasmon is taken as the first energy at which ε₁ rises through zero with an ε₂ under 2, or under 5 if that zero is sharp.", "The remaining notes are on the crystal's structure and ground state.", "The magnetic orders were compared without spin–orbit coupling, which is strong on Rh, and can change which is lowest.", "r²SCAN can give a metal moments that are too large, or that the real one lacks, and can choose the wrong order."], "values": {"unscreened_plasma_energy_of_free_electrons_eV": 6.56, "least_unscreened_plasma_energy_over_polarisations_eV": 5.92, "polarisation_of_plasmon_and_onset": "across c", "lowest_plasmon_eV": null, "interband_onset_eV": null, "reflectance_percent": {"450 nm": 73, "550 nm": 76, "633 nm": 77, "650 nm": 78}, "permittivity_at_633_nm": {"ε1": -25, "ε2": 26}, "interband_ε2": {"0.5 eV": 194, "0.75 eV": 88, "1 eV": 59, "1.25 eV": 44, "1.5 eV": 36, "2 eV": 25, "3 eV": 13, "5 eV": 4.4}, "plasmonic_quality_−ε1/ε2_at_633_nm": 0.95, "colour_CIELAB": {"L*": 90, "a*": 0, "b*": 2, "C*": 2}, "sunlight_absorbed_by_an_opaque_piece_percent": 20, "daylight_through_a_10_nm_film_percent": 14, "width_of_hyperbolic_range_eV": 0.0, "absorption_of_a_small_sphere_in_water_um2_per_um3": {"400 to 700 nm": 9.2, "700 to 1350 nm": 1.9}, "mean_interband_ε2_from_800_to_2500_nm": 72}, "structure": {"cell": {"a": 3.882, "c": 15.636}, "sites": [["Rh", "2a", 0, 0, 0], ["Rh", "4e", 0, 0, 0.2502], ["Pd", "2b", 0, 0, 0.5], ["Pt", "8g", 0, 0.5, 0.1263]], "relaxed_in": "r²SCAN", "starting_structure": "a calculated one from the Alexandria database"}, "ground_state": {"method": "r²SCAN", "program": "dft", "energy_above_hull_meV_per_atom": 15, "magnetic_order": "ferromagnetic"}, "notes_on_the_results": {"notes": ["The free electrons' plasma energy is 6.56 eV (6.9 across c and 5.9 along c). The plasmon is given for light polarised across c, where the crystal conducts best. That polarisation's ε₁ first rises through zero at 8.17 eV, but with an ε₂ of 2.7 that is too damped to count as a plasmon. With such a loss a zero counts only if its width is under a fifth of its energy, and this one's width is 5.19 eV. That polarisation has no plasmon up to 24 eV.", "For light polarised across c, the ε₂ of the transitions between bands is already over 1 at 0.3 eV, the lowest energy that is looked at, so no onset is given.", "The absorption of a small sphere of it in water has no strong, clear peak between 0.5 and 5 eV, but rises to 119 μm² per μm³ by 5 eV. The sphere's plasmon needs ε₁ near −3.5 and a small ε₂.", "From 7.92 eV to 8 eV, the highest that is looked at, ε₁ is negative for one polarisation and positive for another. But to count as hyperbolic it has to be larger in size than ε₂ in both, and no such range is 0.05 eV wide. Within that stretch it comes nearest at 7.99 eV, where ε is −0.15 + 2.8i across c and 0.07 + 2.7i along c."]}, "run_times": {"this_property": ["r²SCAN single point with independent-particle optics (8 atoms, 784 k-points, 392-point k-mesh for the optics, 152 bands, k·p interpolation between the k-points, spin-polarised): 2.8 min on 4 vCPUs (AMD EPYC)."]}}